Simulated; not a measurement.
{"material": "amorphous Mg₀.₈Si₀.₂O₀.₈₇N₀.₂₂ on GaN", "family": "amorphous insulators on GaN and silicon carbide", "design": {"channel": "GaN", "host": "Mg", "guest": "Si", "share": 0.2, "nitrogen": 0.2}, "what": "one periodic stack of amorphous Mg₀.₈Si₀.₂O₀.₈₇N₀.₂₂ and GaN(0001), with two interfaces", "formula": "Ga120Mg53H18N136O64Si13", "method": "Quenched from the melt with the learned potential PET-MAD, and partly relaxed in r²SCAN with the channel's inner planes held. The barriers use this stack's line-up, HSE06 edges for the channel, and dielectric-dependent PBE0 edges for the vibrating glass. The channel is two mirrored halves, whose backs are capped with hydrogen and face each other across a gap.", "check_against_measurements": {"summary": "Barriers for holes were compared with 18 photoemission values from three groups, mostly of simple oxides on GaN. A change of insulator within one group's values was 0.63 eV off, against 1.03 eV for predicting no change, but among the metal oxides alone it was hardly better than predicting no change. Barriers for electrons failed the same check (1.6 eV off, no better than no change), and oxynitrides, the interface's own dipole and the other properties are unchecked.", "properties": {"barrier for holes": {"bar": "missed, with an error in a change of 0.63 eV, where 0.5 was allowed and predicting no change gives 1.03", "least_change_taken_as_resolved": "0.65 eV"}}, "failed": {"barrier for electrons": "an error in a change of 1.63 eV, against a bar of 0.50 and 1.60 for predicting no change"}}, "known_limit": "Against 12 measured cases on GaN and SiC, ten of this method's conduction edges were within about 0.8 eV, as often high as low. MgO's was about 3 eV too low, and that of an oxide of Al and Ti 1.5 eV too high. So a change in the barrier for electrons between insulators was no better than predicting none.", "caveats": ["By our own rule, a cell is partly crystallised if its cations' strongest Bragg peak is over half a perfect crystal's. Glassy ones have 0.15 to 0.4 of it, and some lie between.", "The hybrid's gaps of these glasses can miss those of real films by about 2 eV either way. Silica's is 9.9 eV against a measured 8.9 (Afanas'ev and Stesmans, 2000), and MgO's barriers on GaN are 2.3 eV for holes and 0.1 for electrons, against a measured 1.2 and 2.8 (Supardan and colleagues, 2019)."], "why_null": "On GaN, this method put the conduction edge about 3 eV too low for MgO, and 1.5 eV too high for an oxide of Al and Ti, so it gives no barrier for electrons for insulators like those.", "against_photoemission": "This very pair wasn't compared. In the check's MgO on GaN, the insulator's conduction edge over the channel's valence edge is 2.91 eV below one group's measured value, and the barrier for holes is 1.12 eV above one group's measured value. Nitrogen moves the valence edge, and this design may miss by another amount.", "quench_ps": 13.8, "partly_crystallised": false, "strongest_bragg_peak_of_the_cations": 0.325, "barriers_ev": {"electrons": null, "holes": -0.2}, "r2scan_gap_at_one_k_point_ev": 0.911, "largest_force_left_ev_angstrom": 0.087, "structure_from_learned_potential": {"lattice_angstrom": [[9.567, 5.524, 0.0], [-9.567, 5.524, 0.0], [0.0, 0.0, 46.431]], "sites_fractional": [["Ga", 0.0083, 0.5067, 0.6053], ["Ga", 0.1761, 0.8409, 0.6049], ["Ga", 0.0063, 0.0045, 0.6021], ["Ga", 0.1782, 0.3414, 0.6051], ["Ga", 0.3405, 0.6718, 0.607], ["Ga", 0.3396, 0.1758, 0.6051], ["Ga", 0.501, 0.5057, 0.605], ["Ga", 0.6724, 0.84, 0.605], ["Ga", 0.5103, 0.0046, 0.603], ["Ga", 0.672, 0.3432, 0.6039], ["Ga", 0.8386, 0.6774, 0.6023], ["Ga", 0.8404, 0.1736, 0.602], ["N", 0.1733, 0.6719, 0.5915], ["N", 0.3433, 0.0074, 0.5913], ["N", 0.1706, 0.1705, 0.5899], ["N", 0.338, 0.508, 0.5896], ["N", 0.506, 0.8369, 0.5909], ["N", 0.5073, 0.3413, 0.5898], ["N", 0.6707, 0.6738, 0.5907], ["N", 0.8378, 0.0053, 0.59], ["N", 0.6742, 0.1765, 0.5903], ["N", 0.8411, 0.5092, 0.5917], ["N", 0.007, 0.8386, 0.5898], ["N", 0.007, 0.34, 0.5912], ["Ga", 0.1682, 0.6673, 0.5491], ["Ga", 0.3345, 0.0014, 0.5487], ["Ga", 0.1677, 0.1678, 0.5482], ["Ga", 0.334, 0.5013, 0.5484], ["Ga", 0.4998, 0.8325, 0.5486], ["Ga", 0.5005, 0.3344, 0.5483], ["Ga", 0.666, 0.6669, 0.5484], ["Ga", 0.8333, 0.9999, 0.5478], ["Ga", 0.6673, 0.1681, 0.5479], ["Ga", 0.8346, 0.5009, 0.5485], ["Ga", 0.0014, 0.834, 0.5478], ["Ga", 0.0022, 0.3348, 0.5485], ["N", 0.0, 0.5, 0.5346], ["N", 0.1667, 0.8333, 0.5346], ["N", 0.0, 0.0, 0.5346], ["N", 0.1667, 0.3333, 0.5346], ["N", 0.3333, 0.6667, 0.5346], ["N", 0.3333, 0.1667, 0.5346], ["N", 0.5, 0.5, 0.5346], ["N", 0.6667, 0.8333, 0.5346], ["N", 0.5, 0.0, 0.5346], ["N", 0.6667, 0.3333, 0.5346], ["N", 0.8333, 0.6667, 0.5346], ["N", 0.8333, 0.1667, 0.5346], ["Ga", 0.0, 0.5, 0.4924], ["Ga", 0.1667, 0.8333, 0.4924], ["Ga", 0.0, 0.0, 0.4924], ["Ga", 0.1667, 0.3333, 0.4924], ["Ga", 0.3333, 0.6667, 0.4924], ["Ga", 0.3333, 0.1667, 0.4924], ["Ga", 0.5, 0.5, 0.4924], ["Ga", 0.6667, 0.8333, 0.4924], ["Ga", 0.5, 0.0, 0.4924], ["Ga", 0.6667, 0.3333, 0.4924], ["Ga", 0.8333, 0.6667, 0.4924], ["Ga", 0.8333, 0.1667, 0.4924], ["N", 0.1667, 0.6667, 0.4786], ["N", 0.3333, 1.0, 0.4786], ["N", 0.1667, 0.1667, 0.4786], ["N", 0.3333, 0.5, 0.4786], ["N", 0.5, 0.8333, 0.4786], ["N", 0.5, 0.3333, 0.4786], ["N", 0.6667, 0.6667, 0.4786], ["N", 0.8333, 1.0, 0.4786], ["N", 0.6667, 0.1667, 0.4786], ["N", 0.8333, 0.5, 0.4786], ["N", 0.0, 0.8333, 0.4786], ["N", 1.0, 0.3333, 0.4786], ["Ga", 0.1667, 0.6667, 0.4365], ["Ga", 0.3333, 1.0, 0.4365], ["Ga", 0.1667, 0.1667, 0.4365], ["Ga", 0.3333, 0.5, 0.4365], ["Ga", 0.5, 0.8333, 0.4365], ["Ga", 0.5, 0.3333, 0.4365], ["Ga", 0.6667, 0.6667, 0.4365], ["Ga", 0.8333, 1.0, 0.4365], ["Ga", 0.6667, 0.1667, 0.4365], ["Ga", 0.8333, 0.5, 0.4365], ["Ga", 0.0, 0.8333, 0.4365], ["Ga", 1.0, 0.3333, 0.4365], ["N", 0.0, 0.5, 0.4227], ["N", 0.1667, 0.8333, 0.4227], ["N", 0.0, 0.0, 0.4227], ["N", 0.1667, 0.3333, 0.4227], ["N", 0.3333, 0.6667, 0.4227], ["N", 0.3333, 0.1667, 0.4227], ["N", 0.5, 0.5, 0.4227], ["N", 0.6667, 0.8333, 0.4227], ["N", 0.5, 0.0, 0.4227], ["N", 0.6667, 0.3333, 0.4227], ["N", 0.8333, 0.6667, 0.4227], ["N", 0.8333, 0.1667, 0.4227], ["Ga", 0.0, 0.5, 0.3805], ["Ga", 0.1667, 0.8333, 0.3805], ["Ga", 0.0, 0.0, 0.3805], ["Ga", 0.1667, 0.3333, 0.3805], ["Ga", 0.3333, 0.6667, 0.3805], ["Ga", 0.3333, 0.1667, 0.3805], ["Ga", 0.5, 0.5, 0.3805], ["Ga", 0.6667, 0.8333, 0.3805], ["Ga", 0.5, 0.0, 0.3805], ["Ga", 0.6667, 0.3333, 0.3805], ["Ga", 0.8333, 0.6667, 0.3805], ["Ga", 0.8333, 0.1667, 0.3805], ["N", 0.1667, 0.6667, 0.3668], ["N", 0.3333, 1.0, 0.3668], ["N", 0.1667, 0.1667, 0.3668], ["N", 0.3333, 0.5, 0.3668], ["N", 0.5, 0.8333, 0.3668], ["N", 0.5, 0.3333, 0.3668], ["N", 0.6667, 0.6667, 0.3668], ["N", 0.8333, 1.0, 0.3668], ["N", 0.6667, 0.1667, 0.3668], ["N", 0.8333, 0.5, 0.3668], ["N", 0.0, 0.8333, 0.3668], ["N", 1.0, 0.3333, 0.3668], ["H", 0.3333, 1.0, 0.3448], ["H", 0.1667, 0.1667, 0.3448], ["H", 0.3333, 0.5, 0.3448], ["H", 0.5, 0.8333, 0.3448], ["H", 0.6667, 0.6667, 0.3448], ["H", 0.6667, 0.1667, 0.3448], ["H", 0.8333, 0.5, 0.3448], ["H", 0.0, 0.8333, 0.3448], ["H", 1.0, 0.3333, 0.3448], ["Ga", 0.9913, 0.4917, 0.0017], ["Ga", 0.1617, 0.824, 0.0076], ["Ga", 0.9953, 0.9967, 0.999], ["Ga", 0.1611, 0.34, 0.9939], ["Ga", 0.3246, 0.6715, 0.0006], ["Ga", 0.3251, 0.159, 0.999], ["Ga", 0.4912, 0.4955, 0.0003], ["Ga", 0.6571, 0.826, 0.0], ["Ga", 0.5008, 0.9992, 0.0022], ["Ga", 0.6635, 0.3282, 0.0023], ["Ga", 0.8262, 0.6594, 0.0016], ["Ga", 0.8299, 0.1623, 0.0008], ["N", 0.1545, 0.656, 0.0164], ["N", 0.329, 0.9943, 0.0138], ["N", 0.1623, 0.168, 0.0113], ["N", 0.3275, 0.5032, 0.0128], ["N", 0.4958, 0.8318, 0.0147], ["N", 0.493, 0.3255, 0.0134], ["N", 0.6617, 0.6623, 0.0138], ["N", 0.8275, 0.9935, 0.0132], ["N", 0.6648, 0.1637, 0.0154], ["N", 0.8274, 0.4954, 0.0154], ["N", 0.9954, 0.8289, 0.0136], ["N", 0.9944, 0.3279, 0.0138], ["Ga", 0.1656, 0.6637, 0.0579], ["Ga", 0.3345, 0.0015, 0.0569], ["Ga", 0.1662, 0.1683, 0.0545], ["Ga", 0.3317, 0.4995, 0.055], ["Ga", 0.4998, 0.8327, 0.0565], ["Ga", 0.4992, 0.3326, 0.0558], ["Ga", 0.6653, 0.666, 0.0561], ["Ga", 0.8324, 0.9992, 0.0556], ["Ga", 0.6676, 0.1669, 0.057], ["Ga", 0.8331, 0.4994, 0.0569], ["Ga", 0.9978, 0.8333, 0.0568], ["Ga", 0.0004, 0.3322, 0.0557], ["N", 0.0, 0.5, 0.0697], ["N", 0.1667, 0.8333, 0.0697], ["N", 0.0, 0.0, 0.0697], ["N", 0.1667, 0.3333, 0.0697], ["N", 0.3333, 0.6667, 0.0697], ["N", 0.3333, 0.1667, 0.0697], ["N", 0.5, 0.5, 0.0697], ["N", 0.6667, 0.8333, 0.0697], ["N", 0.5, 0.0, 0.0697], ["N", 0.6667, 0.3333, 0.0697], ["N", 0.8333, 0.6667, 0.0697], ["N", 0.8333, 0.1667, 0.0697], ["Ga", 0.0, 0.5, 0.1119], ["Ga", 0.1667, 0.8333, 0.1119], ["Ga", 0.0, 0.0, 0.1119], ["Ga", 0.1667, 0.3333, 0.1119], ["Ga", 0.3333, 0.6667, 0.1119], ["Ga", 0.3333, 0.1667, 0.1119], ["Ga", 0.5, 0.5, 0.1119], ["Ga", 0.6667, 0.8333, 0.1119], ["Ga", 0.5, 0.0, 0.1119], ["Ga", 0.6667, 0.3333, 0.1119], ["Ga", 0.8333, 0.6667, 0.1119], ["Ga", 0.8333, 0.1667, 0.1119], ["N", 0.1667, 0.6667, 0.1257], ["N", 0.3333, 1.0, 0.1257], ["N", 0.1667, 0.1667, 0.1257], ["N", 0.3333, 0.5, 0.1257], ["N", 0.5, 0.8333, 0.1257], ["N", 0.5, 0.3333, 0.1257], ["N", 0.6667, 0.6667, 0.1257], ["N", 0.8333, 1.0, 0.1257], ["N", 0.6667, 0.1667, 0.1257], ["N", 0.8333, 0.5, 0.1257], ["N", 0.0, 0.8333, 0.1257], ["N", 1.0, 0.3333, 0.1257], ["Ga", 0.1667, 0.6667, 0.1678], ["Ga", 0.3333, 1.0, 0.1678], ["Ga", 0.1667, 0.1667, 0.1678], ["Ga", 0.3333, 0.5, 0.1678], ["Ga", 0.5, 0.8333, 0.1678], ["Ga", 0.5, 0.3333, 0.1678], ["Ga", 0.6667, 0.6667, 0.1678], ["Ga", 0.8333, 1.0, 0.1678], ["Ga", 0.6667, 0.1667, 0.1678], ["Ga", 0.8333, 0.5, 0.1678], ["Ga", 0.0, 0.8333, 0.1678], ["Ga", 1.0, 0.3333, 0.1678], ["N", 0.0, 0.5, 0.1816], ["N", 0.1667, 0.8333, 0.1816], ["N", 0.0, 0.0, 0.1816], ["N", 0.1667, 0.3333, 0.1816], ["N", 0.3333, 0.6667, 0.1816], ["N", 0.3333, 0.1667, 0.1816], ["N", 0.5, 0.5, 0.1816], ["N", 0.6667, 0.8333, 0.1816], ["N", 0.5, 0.0, 0.1816], ["N", 0.6667, 0.3333, 0.1816], ["N", 0.8333, 0.6667, 0.1816], ["N", 0.8333, 0.1667, 0.1816], ["Ga", 0.0, 0.5, 0.2237], ["Ga", 0.1667, 0.8333, 0.2237], ["Ga", 0.0, 0.0, 0.2237], ["Ga", 0.1667, 0.3333, 0.2237], ["Ga", 0.3333, 0.6667, 0.2237], ["Ga", 0.3333, 0.1667, 0.2237], ["Ga", 0.5, 0.5, 0.2237], ["Ga", 0.6667, 0.8333, 0.2237], ["Ga", 0.5, 0.0, 0.2237], ["Ga", 0.6667, 0.3333, 0.2237], ["Ga", 0.8333, 0.6667, 0.2237], ["Ga", 0.8333, 0.1667, 0.2237], ["N", 0.1667, 0.6667, 0.2375], ["N", 0.3333, 1.0, 0.2375], ["N", 0.1667, 0.1667, 0.2375], ["N", 0.3333, 0.5, 0.2375], ["N", 0.5, 0.8333, 0.2375], ["N", 0.5, 0.3333, 0.2375], ["N", 0.6667, 0.6667, 0.2375], ["N", 0.8333, 1.0, 0.2375], ["N", 0.6667, 0.1667, 0.2375], ["N", 0.8333, 0.5, 0.2375], ["N", 0.0, 0.8333, 0.2375], ["N", 1.0, 0.3333, 0.2375], ["H", 0.3333, 1.0, 0.2595], ["H", 0.1667, 0.1667, 0.2595], ["H", 0.3333, 0.5, 0.2595], ["H", 0.5, 0.8333, 0.2595], ["H", 0.6667, 0.6667, 0.2595], ["H", 0.6667, 0.1667, 0.2595], ["H", 0.8333, 0.5, 0.2595], ["H", 0.0, 0.8333, 0.2595], ["H", 1.0, 0.3333, 0.2595], ["O", 0.3309, 0.4873, 0.8436], ["Mg", 0.1326, 0.8231, 0.7244], ["Mg", 0.9259, 0.7613, 0.9285], ["O", 0.2956, 0.7437, 0.9658], ["Mg", 0.3172, 0.9338, 0.9431], ["Mg", 0.8993, 0.371, 0.7793], ["Mg", 0.0171, 0.6841, 0.6606], ["N", 0.9978, 0.8644, 0.7534], ["N", 0.5637, 0.6801, 0.8148], ["O", 0.8168, 0.2155, 0.8085], ["N", 0.1517, 0.3764, 0.9555], ["O", 0.39, 0.872, 0.9114], ["Mg", 0.5194, 0.1798, 0.6586], ["O", 0.8043, 0.3505, 0.7059], ["O", 0.3464, 0.8189, 0.8552], ["O", 0.6865, 0.354, 0.6457], ["Mg", 0.5098, 0.6808, 0.6679], ["O", 0.5697, 0.4911, 0.855], ["Mg", 0.7925, 0.1464, 0.8872], ["O", 0.3244, 0.8305, 0.7316], ["O", 0.6116, 0.4942, 0.7891], ["Mg", 0.3221, 0.4122, 0.9318], ["Mg", 0.9988, 0.9003, 0.8292], ["Mg", 0.0239, 0.0281, 0.7177], ["O", 0.9143, 0.978, 0.8538], ["N", 0.6864, 0.3237, 0.9601], ["Mg", 0.0345, 0.2059, 0.7749], ["Mg", 0.6661, 0.5165, 0.6606], ["Mg", 0.5177, 0.834, 0.8371], ["Mg", 0.807, 0.9382, 0.941], ["O", 0.009, 0.1829, 0.6989], ["N", 0.0405, 0.552, 0.8065], ["O", 0.817, 0.5337, 0.7436], ["O", 0.162, 0.1809, 0.75], ["O", 0.0592, 0.7779, 0.8547], ["O", 0.1738, 0.5071, 0.705], ["Mg", 0.937, 0.6725, 0.7721], ["O", 0.8351, 0.5143, 0.915], ["O", 0.2757, 0.5757, 0.772], ["Si", 0.3843, 0.9204, 0.7615], ["O", 0.717, 0.2795, 0.7589], ["O", 0.8647, 0.8567, 0.6926], ["Mg", 0.6247, 0.1293, 0.7845], ["Mg", 0.3613, 0.1442, 0.7194], ["O", 0.6294, 0.81, 0.9604], ["N", 0.4925, 0.5013, 0.6452], ["O", 0.8362, 0.7026, 0.6455], ["O", 0.0994, 0.2974, 0.815], ["O", 0.6912, 0.0456, 0.6923], ["Mg", 0.4696, 0.9224, 0.6994], ["Si", 0.8768, 0.9065, 0.765], ["O", 0.5049, 0.7657, 0.7063], ["O", 0.4286, 0.1358, 0.8688], ["Mg", 0.857, 0.1778, 0.721], ["Mg", 0.4874, 0.0028, 0.8798], ["Mg", 0.9552, 0.4675, 0.8879], ["O", 0.9915, 0.6685, 0.7005], ["Mg", 0.9313, 0.6069, 0.8351], ["Mg", 0.3433, 0.684, 0.8876], ["O", 0.1899, 0.986, 0.8136], ["Si", 0.6698, 0.1625, 0.9477], ["O", 0.3299, 0.1298, 0.9589], ["Mg", 0.6382, 0.8558, 0.7389], ["Mg", 0.8306, 0.6925, 0.7178], ["Mg", 0.4142, 0.5179, 0.7811], ["Mg", 0.9889, 0.3704, 0.8353], ["N", 0.9877, 0.3057, 0.879], ["Mg", 0.1489, 0.0602, 0.9365], ["O", 0.7997, 0.1447, 0.9604], ["O", 0.8407, 0.6959, 0.8099], ["N", 0.698, 0.8655, 0.6479], ["O", 0.8461, 0.0094, 0.7432], ["Mg", 0.2202, 0.8335, 0.8276], ["Si", 0.1718, 0.6317, 0.7815], ["O", 0.7632, 0.7668, 0.9141], ["N", 0.379, 0.0685, 0.7623], ["O", 0.1725, 0.9977, 0.7052], ["Si", 0.7122, 0.3743, 0.7326], ["O", 0.532, 0.7111, 0.8696], ["O", 0.9825, 0.9875, 0.6433], ["Mg", 0.7575, 0.877, 0.8803], ["O", 0.4997, 0.3922, 0.9103], ["O", 0.4861, 0.4711, 0.9615], ["Si", 0.4936, 0.4481, 0.7154], ["O", 0.9882, 0.3221, 0.7497], ["O", 0.287, 0.8045, 0.7892], ["O", 0.397, 0.615, 0.9234], ["O", 0.5449, 0.9441, 0.7658], ["Mg", 0.1873, 0.5124, 0.6631], ["Si", 0.6969, 0.0192, 0.6582], ["Mg", 0.181, 0.035, 0.7723], ["O", 0.3488, 0.3264, 0.8022], ["O", 0.1418, 0.6132, 0.9014], ["O", 0.5233, 0.0289, 0.9617], ["Mg", 0.6436, 0.4221, 0.8252], ["O", 0.9767, 0.5078, 0.9613], ["O", 0.0069, 0.5051, 0.6466], ["O", 0.9295, 0.0028, 0.795], ["N", 0.1938, 0.3424, 0.6454], ["O", 0.8772, 0.0555, 0.9083], ["O", 0.4254, 0.0614, 0.6893], ["O", 0.3494, 0.6757, 0.6464], ["Mg", 0.6846, 0.2139, 0.8401], ["Mg", 0.67, 0.4457, 0.8857], ["Mg", 0.3558, 0.2476, 0.8854], ["O", 0.5515, 0.2247, 0.8119], ["O", 0.0878, 0.6465, 0.7539], ["Mg", 0.1727, 0.5666, 0.941], ["O", 0.8187, 0.6228, 0.9618], ["Si", 0.5048, 0.5885, 0.8462], ["O", 0.1899, 0.2135, 0.9103], ["Si", 0.8455, 0.8529, 0.6586], ["Mg", 0.0239, 0.2488, 0.9236], ["N", 0.7951, 0.423, 0.8539], ["O", 0.656, 0.1543, 0.9135], ["Si", 0.8277, 0.4859, 0.9493], ["Mg", 0.2438, 0.0101, 0.6675], ["O", 0.9774, 0.9671, 0.9599], ["O", 0.4301, 0.5113, 0.7395], ["N", 0.5445, 0.3376, 0.7303], ["Si", 0.6862, 0.664, 0.7946], ["Mg", 0.8414, 0.3432, 0.6642], ["Si", 0.2492, 0.3312, 0.8274], ["N", 0.3523, 0.3479, 0.6943], ["Mg", 0.4642, 0.8017, 0.9416], ["Mg", 0.0259, 0.1731, 0.6593], ["Mg", 0.0088, 0.5137, 0.7207], ["Mg", 0.4902, 0.2863, 0.7741], ["Mg", 0.3564, 0.1433, 0.8301], ["O", 0.1316, 0.8802, 0.9238], ["Si", 0.3472, 0.3454, 0.6574], ["Mg", 0.0497, 0.1504, 0.875], ["O", 0.1666, 0.8448, 0.6438], ["O", 0.5647, 0.0255, 0.6429], ["N", 0.6618, 0.0224, 0.8548], ["Mg", 0.5, 0.3113, 0.9468], ["N", 0.3498, 0.196, 0.645], ["O", 0.2335, 0.2182, 0.8517], ["O", 0.6374, 0.5729, 0.699], ["Mg", 0.8315, 0.0552, 0.8262], ["Mg", 0.1773, 0.3293, 0.7194], ["Mg", 0.1793, 0.7995, 0.8888], ["O", 0.8398, 0.1653, 0.6452], ["Mg", 0.5857, 0.6307, 0.9329], ["Mg", 0.3349, 0.6341, 0.7286], ["N", 0.7181, 0.7581, 0.7644]]}, "structure_after_r2scan": {"lattice_angstrom": [[9.567, 5.524, 0.0], [-9.567, 5.524, 0.0], [0.0, 0.0, 46.431]], "sites_fractional": [["Ga", 0.0079, 0.5051, 0.6051], ["Ga", 0.1739, 0.8376, 0.6051], ["Ga", 0.0054, 0.0022, 0.6022], ["Ga", 0.1782, 0.3384, 0.6055], ["Ga", 0.3397, 0.6692, 0.6066], ["Ga", 0.3389, 0.1726, 0.6051], ["Ga", 0.5001, 0.5026, 0.6057], ["Ga", 0.6713, 0.8373, 0.6048], ["Ga", 0.5092, 0.0023, 0.6029], ["Ga", 0.6704, 0.3405, 0.6039], ["Ga", 0.8373, 0.6745, 0.6026], ["Ga", 0.8394, 0.171, 0.6021], ["N", 0.1728, 0.6701, 0.5912], ["N", 0.3417, 0.0039, 0.5912], ["N", 0.1699, 0.1678, 0.5898], ["N", 0.3376, 0.5052, 0.5897], ["N", 0.5054, 0.835, 0.5906], ["N", 0.5062, 0.3391, 0.5897], ["N", 0.6697, 0.6713, 0.5907], ["N", 0.8371, 0.0034, 0.5899], ["N", 0.6739, 0.1745, 0.5901], ["N", 0.8402, 0.5072, 0.5915], ["N", 0.0055, 0.8363, 0.5898], ["N", 0.0065, 0.3378, 0.5913], ["Ga", 0.1682, 0.6672, 0.5492], ["Ga", 0.3342, 0.0009, 0.5489], ["Ga", 0.1676, 0.1676, 0.5484], ["Ga", 0.334, 0.5009, 0.5487], ["Ga", 0.4999, 0.8323, 0.5486], ["Ga", 0.5004, 0.3343, 0.5485], ["Ga", 0.6658, 0.6665, 0.5486], ["Ga", 0.8334, 0.9999, 0.548], ["Ga", 0.6673, 0.168, 0.5481], ["Ga", 0.8344, 0.5008, 0.5487], ["Ga", 0.0012, 0.8337, 0.548], ["Ga", 0.0021, 0.3346, 0.5488], ["N", 0.0, 0.5, 0.5346], ["N", 0.1667, 0.8333, 0.5346], ["N", 0.0, 0.0, 0.5346], ["N", 0.1667, 0.3333, 0.5346], ["N", 0.3333, 0.6667, 0.5346], ["N", 0.3333, 0.1667, 0.5346], ["N", 0.5, 0.5, 0.5346], ["N", 0.6667, 0.8333, 0.5346], ["N", 0.5, 0.0, 0.5346], ["N", 0.6667, 0.3333, 0.5346], ["N", 0.8333, 0.6667, 0.5346], ["N", 0.8333, 0.1667, 0.5346], ["Ga", 0.0, 0.5, 0.4924], ["Ga", 0.1667, 0.8333, 0.4924], ["Ga", 0.0, 0.0, 0.4924], ["Ga", 0.1667, 0.3333, 0.4924], ["Ga", 0.3333, 0.6667, 0.4924], ["Ga", 0.3333, 0.1667, 0.4924], ["Ga", 0.5, 0.5, 0.4924], ["Ga", 0.6667, 0.8333, 0.4924], ["Ga", 0.5, 0.0, 0.4924], ["Ga", 0.6667, 0.3333, 0.4924], ["Ga", 0.8333, 0.6667, 0.4924], ["Ga", 0.8333, 0.1667, 0.4924], ["N", 0.1667, 0.6667, 0.4786], ["N", 0.3333, 1.0, 0.4786], ["N", 0.1667, 0.1667, 0.4786], ["N", 0.3333, 0.5, 0.4786], ["N", 0.5, 0.8333, 0.4786], ["N", 0.5, 0.3333, 0.4786], ["N", 0.6667, 0.6667, 0.4786], ["N", 0.8333, 1.0, 0.4786], ["N", 0.6667, 0.1667, 0.4786], ["N", 0.8333, 0.5, 0.4786], ["N", 0.0, 0.8333, 0.4786], ["N", 1.0, 0.3333, 0.4786], ["Ga", 0.1667, 0.6667, 0.4365], ["Ga", 0.3333, 1.0, 0.4365], ["Ga", 0.1667, 0.1667, 0.4365], ["Ga", 0.3333, 0.5, 0.4365], ["Ga", 0.5, 0.8333, 0.4365], ["Ga", 0.5, 0.3333, 0.4365], ["Ga", 0.6667, 0.6667, 0.4365], ["Ga", 0.8333, 1.0, 0.4365], ["Ga", 0.6667, 0.1667, 0.4365], ["Ga", 0.8333, 0.5, 0.4365], ["Ga", 0.0, 0.8333, 0.4365], ["Ga", 1.0, 0.3333, 0.4365], ["N", 0.0, 0.5, 0.4227], ["N", 0.1667, 0.8333, 0.4227], ["N", 0.0, 0.0, 0.4227], ["N", 0.1667, 0.3333, 0.4227], ["N", 0.3333, 0.6667, 0.4227], ["N", 0.3333, 0.1667, 0.4227], ["N", 0.5, 0.5, 0.4227], ["N", 0.6667, 0.8333, 0.4227], ["N", 0.5, 0.0, 0.4227], ["N", 0.6667, 0.3333, 0.4227], ["N", 0.8333, 0.6667, 0.4227], ["N", 0.8333, 0.1667, 0.4227], ["Ga", 0.0, 0.5, 0.3805], ["Ga", 0.1667, 0.8333, 0.3805], ["Ga", 0.0, 0.0, 0.3805], ["Ga", 0.1667, 0.3333, 0.3805], ["Ga", 0.3333, 0.6667, 0.3805], ["Ga", 0.3333, 0.1667, 0.3805], ["Ga", 0.5, 0.5, 0.3805], ["Ga", 0.6667, 0.8333, 0.3805], ["Ga", 0.5, 0.0, 0.3805], ["Ga", 0.6667, 0.3333, 0.3805], ["Ga", 0.8333, 0.6667, 0.3805], ["Ga", 0.8333, 0.1667, 0.3805], ["N", 0.1667, 0.6667, 0.3668], ["N", 0.3333, 1.0, 0.3668], ["N", 0.1667, 0.1667, 0.3668], ["N", 0.3333, 0.5, 0.3668], ["N", 0.5, 0.8333, 0.3668], ["N", 0.5, 0.3333, 0.3668], ["N", 0.6667, 0.6667, 0.3668], ["N", 0.8333, 1.0, 0.3668], ["N", 0.6667, 0.1667, 0.3668], ["N", 0.8333, 0.5, 0.3668], ["N", 0.0, 0.8333, 0.3668], ["N", 1.0, 0.3333, 0.3668], ["H", 0.3333, 1.0, 0.3448], ["H", 0.1667, 0.1667, 0.3448], ["H", 0.3333, 0.5, 0.3448], ["H", 0.5, 0.8333, 0.3448], ["H", 0.6667, 0.6667, 0.3448], ["H", 0.6667, 0.1667, 0.3448], ["H", 0.8333, 0.5, 0.3448], ["H", 0.0, 0.8333, 0.3448], ["H", 1.0, 0.3333, 0.3448], ["Ga", 0.9918, 0.4916, 0.0012], ["Ga", 0.1618, 0.8241, 0.0067], ["Ga", 0.9959, 0.9989, 0.9988], ["Ga", 0.1603, 0.3394, 0.9937], ["Ga", 0.3252, 0.6714, 0.0001], ["Ga", 0.3249, 0.1585, 0.9985], ["Ga", 0.4914, 0.4953, 0.9994], ["Ga", 0.6578, 0.8263, 0.9992], ["Ga", 0.5012, 0.9995, 0.0015], ["Ga", 0.664, 0.3286, 0.0017], ["Ga", 0.8269, 0.6599, 0.0005], ["Ga", 0.8302, 0.1628, 0.0002], ["N", 0.1551, 0.6565, 0.016], ["N", 0.3294, 0.9942, 0.0137], ["N", 0.1635, 0.1681, 0.0117], ["N", 0.3285, 0.5036, 0.0126], ["N", 0.4964, 0.8322, 0.0144], ["N", 0.4933, 0.3255, 0.0132], ["N", 0.6622, 0.6621, 0.0133], ["N", 0.8272, 0.9941, 0.0132], ["N", 0.6649, 0.1641, 0.0153], ["N", 0.8281, 0.4962, 0.0151], ["N", 0.9956, 0.8292, 0.0132], ["N", 0.994, 0.3282, 0.0138], ["Ga", 0.1656, 0.6638, 0.0575], ["Ga", 0.3345, 0.0013, 0.0565], ["Ga", 0.1664, 0.1684, 0.0543], ["Ga", 0.3318, 0.4996, 0.0547], ["Ga", 0.5, 0.8329, 0.0561], ["Ga", 0.499, 0.3325, 0.0555], ["Ga", 0.6654, 0.6659, 0.0555], ["Ga", 0.8322, 0.9993, 0.0553], ["Ga", 0.6675, 0.1669, 0.0566], ["Ga", 0.833, 0.4996, 0.0565], ["Ga", 0.9978, 0.8332, 0.0563], ["Ga", 0.0002, 0.3323, 0.0555], ["N", 0.0, 0.5, 0.0697], ["N", 0.1667, 0.8333, 0.0697], ["N", 0.0, 0.0, 0.0697], ["N", 0.1667, 0.3333, 0.0697], ["N", 0.3333, 0.6667, 0.0697], ["N", 0.3333, 0.1667, 0.0697], ["N", 0.5, 0.5, 0.0697], ["N", 0.6667, 0.8333, 0.0697], ["N", 0.5, 0.0, 0.0697], ["N", 0.6667, 0.3333, 0.0697], ["N", 0.8333, 0.6667, 0.0697], ["N", 0.8333, 0.1667, 0.0697], ["Ga", 0.0, 0.5, 0.1119], ["Ga", 0.1667, 0.8333, 0.1119], ["Ga", 0.0, 0.0, 0.1119], ["Ga", 0.1667, 0.3333, 0.1119], ["Ga", 0.3333, 0.6667, 0.1119], ["Ga", 0.3333, 0.1667, 0.1119], ["Ga", 0.5, 0.5, 0.1119], ["Ga", 0.6667, 0.8333, 0.1119], ["Ga", 0.5, 0.0, 0.1119], ["Ga", 0.6667, 0.3333, 0.1119], ["Ga", 0.8333, 0.6667, 0.1119], ["Ga", 0.8333, 0.1667, 0.1119], ["N", 0.1667, 0.6667, 0.1257], ["N", 0.3333, 1.0, 0.1257], ["N", 0.1667, 0.1667, 0.1257], ["N", 0.3333, 0.5, 0.1257], ["N", 0.5, 0.8333, 0.1257], ["N", 0.5, 0.3333, 0.1257], ["N", 0.6667, 0.6667, 0.1257], ["N", 0.8333, 1.0, 0.1257], ["N", 0.6667, 0.1667, 0.1257], ["N", 0.8333, 0.5, 0.1257], ["N", 0.0, 0.8333, 0.1257], ["N", 1.0, 0.3333, 0.1257], ["Ga", 0.1667, 0.6667, 0.1678], ["Ga", 0.3333, 1.0, 0.1678], ["Ga", 0.1667, 0.1667, 0.1678], ["Ga", 0.3333, 0.5, 0.1678], ["Ga", 0.5, 0.8333, 0.1678], ["Ga", 0.5, 0.3333, 0.1678], ["Ga", 0.6667, 0.6667, 0.1678], ["Ga", 0.8333, 1.0, 0.1678], ["Ga", 0.6667, 0.1667, 0.1678], ["Ga", 0.8333, 0.5, 0.1678], ["Ga", 0.0, 0.8333, 0.1678], ["Ga", 1.0, 0.3333, 0.1678], ["N", 0.0, 0.5, 0.1816], ["N", 0.1667, 0.8333, 0.1816], ["N", 0.0, 0.0, 0.1816], ["N", 0.1667, 0.3333, 0.1816], ["N", 0.3333, 0.6667, 0.1816], ["N", 0.3333, 0.1667, 0.1816], ["N", 0.5, 0.5, 0.1816], ["N", 0.6667, 0.8333, 0.1816], ["N", 0.5, 0.0, 0.1816], ["N", 0.6667, 0.3333, 0.1816], ["N", 0.8333, 0.6667, 0.1816], ["N", 0.8333, 0.1667, 0.1816], ["Ga", 0.0, 0.5, 0.2237], ["Ga", 0.1667, 0.8333, 0.2237], ["Ga", 0.0, 0.0, 0.2237], ["Ga", 0.1667, 0.3333, 0.2237], ["Ga", 0.3333, 0.6667, 0.2237], ["Ga", 0.3333, 0.1667, 0.2237], ["Ga", 0.5, 0.5, 0.2237], ["Ga", 0.6667, 0.8333, 0.2237], ["Ga", 0.5, 0.0, 0.2237], ["Ga", 0.6667, 0.3333, 0.2237], ["Ga", 0.8333, 0.6667, 0.2237], ["Ga", 0.8333, 0.1667, 0.2237], ["N", 0.1667, 0.6667, 0.2375], ["N", 0.3333, 1.0, 0.2375], ["N", 0.1667, 0.1667, 0.2375], ["N", 0.3333, 0.5, 0.2375], ["N", 0.5, 0.8333, 0.2375], ["N", 0.5, 0.3333, 0.2375], ["N", 0.6667, 0.6667, 0.2375], ["N", 0.8333, 1.0, 0.2375], ["N", 0.6667, 0.1667, 0.2375], ["N", 0.8333, 0.5, 0.2375], ["N", 0.0, 0.8333, 0.2375], ["N", 1.0, 0.3333, 0.2375], ["H", 0.3333, 1.0, 0.2595], ["H", 0.1667, 0.1667, 0.2595], ["H", 0.3333, 0.5, 0.2595], ["H", 0.5, 0.8333, 0.2595], ["H", 0.6667, 0.6667, 0.2595], ["H", 0.6667, 0.1667, 0.2595], ["H", 0.8333, 0.5, 0.2595], ["H", 0.0, 0.8333, 0.2595], ["H", 1.0, 0.3333, 0.2595], ["O", 0.3264, 0.478, 0.8415], ["Mg", 0.1245, 0.8078, 0.7251], ["Mg", 0.9229, 0.7364, 0.9214], ["O", 0.2975, 0.7416, 0.9651], ["Mg", 0.3183, 0.9294, 0.9423], ["Mg", 0.8866, 0.3573, 0.7759], ["Mg", 0.012, 0.6781, 0.6622], ["N", 0.9905, 0.8449, 0.7534], ["N", 0.5619, 0.6738, 0.8145], ["O", 0.8099, 0.2079, 0.8065], ["N", 0.1468, 0.3727, 0.9555], ["O", 0.3922, 0.8683, 0.9108], ["Mg", 0.521, 0.1759, 0.6594], ["O", 0.8009, 0.3503, 0.7029], ["O", 0.3421, 0.8124, 0.855], ["O", 0.686, 0.3498, 0.645], ["Mg", 0.5069, 0.6759, 0.668], ["O", 0.561, 0.4776, 0.8542], ["Mg", 0.7904, 0.1432, 0.8867], ["O", 0.3203, 0.8203, 0.7312], ["O", 0.5985, 0.4819, 0.7889], ["Mg", 0.3133, 0.4037, 0.9321], ["Mg", 0.9941, 0.8913, 0.8297], ["Mg", 0.0214, 0.019, 0.7178], ["O", 0.9136, 0.9745, 0.8537], ["N", 0.6859, 0.3245, 0.9596], ["Mg", 0.0347, 0.1963, 0.7748], ["Mg", 0.6668, 0.5101, 0.6621], ["Mg", 0.5149, 0.827, 0.8363], ["Mg", 0.808, 0.9182, 0.9394], ["O", 0.0025, 0.1726, 0.6994], ["N", 0.0366, 0.5469, 0.8062], ["O", 0.8192, 0.475, 0.7517], ["O", 0.1573, 0.1638, 0.7497], ["O", 0.0518, 0.7666, 0.8557], ["O", 0.1719, 0.4999, 0.7043], ["Mg", 0.9351, 0.6519, 0.7735], ["O", 0.8371, 0.5135, 0.9144], ["O", 0.2716, 0.5645, 0.772], ["Si", 0.3769, 0.9044, 0.7619], ["O", 0.7113, 0.2124, 0.7489], ["O", 0.8612, 0.8488, 0.6922], ["Mg", 0.6103, 0.1138, 0.7821], ["Mg", 0.3563, 0.1293, 0.7201], ["O", 0.6311, 0.8082, 0.9598], ["N", 0.4932, 0.4961, 0.6458], ["O", 0.833, 0.6982, 0.6451], ["O", 0.089, 0.2813, 0.8153], ["O", 0.6872, 0.038, 0.6918], ["Mg", 0.472, 0.9182, 0.7012], ["Si", 0.8726, 0.8914, 0.7651], ["O", 0.5025, 0.7561, 0.7065], ["O", 0.4318, 0.1361, 0.8687], ["Mg", 0.8465, 0.1628, 0.7229], ["Mg", 0.4876, 0.9989, 0.879], ["Mg", 0.9562, 0.4605, 0.8872], ["O", 0.9747, 0.6521, 0.702], ["Mg", 0.9256, 0.5969, 0.8354], ["Mg", 0.3411, 0.6758, 0.887], ["O", 0.1847, 0.9722, 0.8141], ["Si", 0.6709, 0.1639, 0.9473], ["O", 0.3278, 0.1258, 0.9585], ["Mg", 0.6321, 0.8414, 0.7401], ["Mg", 0.8247, 0.6908, 0.7192], ["Mg", 0.4101, 0.5092, 0.7815], ["Mg", 0.9826, 0.3639, 0.834], ["N", 0.9869, 0.2991, 0.8786], ["Mg", 0.1467, 0.0524, 0.9358], ["O", 0.8036, 0.1532, 0.9602], ["O", 0.832, 0.6793, 0.81], ["N", 0.6966, 0.8615, 0.6474], ["O", 0.8422, 0.9939, 0.7432], ["Mg", 0.2099, 0.8154, 0.8272], ["Si", 0.1675, 0.6203, 0.7813], ["O", 0.7613, 0.7553, 0.9118], ["N", 0.375, 0.0547, 0.7628], ["O", 0.167, 0.9824, 0.705], ["Si", 0.7063, 0.3404, 0.732], ["O", 0.5252, 0.6999, 0.8691], ["O", 0.9794, 0.983, 0.6431], ["Mg", 0.7527, 0.8746, 0.8793], ["O", 0.504, 0.3944, 0.9098], ["O", 0.4819, 0.4649, 0.961], ["Si", 0.4927, 0.4341, 0.7167], ["O", 0.9958, 0.3168, 0.749], ["O", 0.2809, 0.7919, 0.7892], ["O", 0.3931, 0.6065, 0.9227], ["O", 0.5345, 0.9219, 0.7665], ["Mg", 0.1874, 0.5081, 0.6629], ["Si", 0.6945, 0.0142, 0.658], ["Mg", 0.1744, 0.0172, 0.7727], ["O", 0.3357, 0.3106, 0.801], ["O", 0.1407, 0.6089, 0.901], ["O", 0.5247, 0.0307, 0.9613], ["Mg", 0.6421, 0.4142, 0.8242], ["O", 0.9764, 0.5072, 0.961], ["O", 0.0071, 0.5031, 0.6461], ["O", 0.9247, 0.9878, 0.7949], ["N", 0.1942, 0.3369, 0.6457], ["O", 0.868, 0.0459, 0.9083], ["O", 0.4244, 0.0535, 0.6894], ["O", 0.3486, 0.6706, 0.6458], ["Mg", 0.6814, 0.2035, 0.8382], ["Mg", 0.6665, 0.4298, 0.8844], ["Mg", 0.3574, 0.249, 0.8847], ["O", 0.549, 0.2176, 0.8102], ["O", 0.0892, 0.6379, 0.753], ["Mg", 0.1718, 0.5629, 0.9403], ["O", 0.8193, 0.6226, 0.9607], ["Si", 0.5003, 0.5792, 0.8454], ["O", 0.1906, 0.2093, 0.9104], ["Si", 0.843, 0.848, 0.6585], ["Mg", 0.0138, 0.2372, 0.9248], ["N", 0.7913, 0.4109, 0.8533], ["O", 0.6579, 0.1581, 0.9132], ["Si", 0.8274, 0.485, 0.9489], ["Mg", 0.2443, 0.0026, 0.6678], ["O", 0.9817, 0.9797, 0.96], ["O", 0.4247, 0.4962, 0.7399], ["N", 0.545, 0.3234, 0.7317], ["Si", 0.6805, 0.6517, 0.7943], ["Mg", 0.8423, 0.3394, 0.6631], ["Si", 0.2416, 0.319, 0.827], ["N", 0.3532, 0.3357, 0.6947], ["Mg", 0.4654, 0.7941, 0.9406], ["Mg", 0.0247, 0.1682, 0.6601], ["Mg", 0.0039, 0.4984, 0.7215], ["Mg", 0.4708, 0.2754, 0.7747], ["Mg", 0.352, 0.131, 0.8301], ["O", 0.1299, 0.8731, 0.923], ["Si", 0.3477, 0.3385, 0.658], ["Mg", 0.0484, 0.1473, 0.8748], ["O", 0.1597, 0.8367, 0.6439], ["O", 0.5647, 0.0226, 0.6422], ["N", 0.6605, 0.0148, 0.8545], ["Mg", 0.4975, 0.3069, 0.946], ["N", 0.3503, 0.1896, 0.6449], ["O", 0.2309, 0.2097, 0.8515], ["O", 0.6384, 0.5588, 0.7009], ["Mg", 0.8328, 0.0514, 0.8254], ["Mg", 0.1709, 0.3193, 0.7202], ["Mg", 0.1845, 0.7962, 0.8879], ["O", 0.8381, 0.1607, 0.6448], ["Mg", 0.5788, 0.6098, 0.9283], ["Mg", 0.3314, 0.6239, 0.7287], ["N", 0.7147, 0.7411, 0.7633]]}, "definitions": "The barrier for holes is the channel's valence edge less the insulator's, and that for electrons is the insulator's conduction edge less the channel's. By our own rule, the glass's valence edge passes over one filled level for every 20 anions, which in oxides usually puts it 0.2 to 0.7 eV under the highest, and with nitrogen can put it further. Its conduction edge passes over up to as many empty levels that are spread over fewer than ten atoms.", "run_times": ["r²SCAN and HSE06 on the channel's crystal (4 atoms): 11 s on 16 vCPUs (Intel Xeon).", "melt, quench and vibrations of the glass with PET-MAD, 6 runs (134 atoms): 1,095 to 1,670 s each on 4 vCPUs (Intel Xeon).", "r²SCAN relaxation of the glass in the DFT code, 6 runs (134 atoms): 159 to 777 s each on 16 vCPUs (AMD EPYC, Intel Xeon).", "levels of the glass in the DFT code, once with HSE06 and twice with dielectric-dependent PBE0, 6 runs (134 atoms): 255 to 763 s each on 16 vCPUs (AMD EPYC, Intel Xeon).", "melt and quench of the insulator on the channel with PET-MAD, 10 runs (314 atoms): 781 to 4,268 s each on 16 vCPUs (AMD EPYC, Intel Xeon).", "r²SCAN relaxation of the stack in the DFT code, 10 runs (404 atoms): 307 to 988 s each on 16 vCPUs (AMD EPYC, Intel Xeon)."]}